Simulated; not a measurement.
{"formula": "La2Cu3ZnAl4", "space_group": "P-4m2", "property": "Bader charges", "method": {"name": "r²SCAN, with Bader's analysis of the density", "program": "our DFT code", "known_error": "In our tests on over 100 crystals, our DFT code's and VASP's mean charges of an element differed by 0.01 e in the median, and by about 0.3 e at most, in perchlorates, where our DFT code's match a calculation with all the electrons."}, "notes": ["Sites are numbered by element in the order of the structure's list, and are given only where an element's atoms differ by 0.05 e or more.", "A Bader charge is not an oxidation state: in a salt it's usually smaller, and in an alloy it also counts how the atoms share the space.", "Our own script averages the atoms' charges, and gives any maximum of the density on a bond between two like atoms of a non-metal or metalloid to those atoms.", "Electrons between the atoms, as in an electride, count as an atom's unless the density has a maximum there."], "values": {"mean_charges_e": {"La": 1.46, "Cu": -1.75, "Zn": -1.08, "Al": 0.85}, "charges_of_unlike_sites_e": {"Cu1": -1.21, "Cu2": -2.02, "Al1": 0.96, "Al2": 0.96, "Al3": 0.75}, "mean_basin_volumes_Å3": {"La": 22.4, "Cu": 23.6, "Zn": 21.4, "Al": 13.2}}, "structure": {"cell": {"a": 4.298, "c": 10.274}, "sites": [["La", "2g", 0, 0.5, 0.2482], ["Cu", "1a", 0, 0, 0], ["Cu", "2g", 0, 0.5, 0.6264], ["Zn", "1b", 0.5, 0.5, 0], ["Al", "1c", 0.5, 0.5, 0.5], ["Al", "1d", 0, 0, 0.5], ["Al", "2g", 0, 0.5, 0.8676]], "relaxed_in": "r²SCAN", "starting_structure": "a calculated one from the Alexandria database"}, "ground_state": {"method": "r²SCAN", "program": "our DFT code", "energy_above_hull_meV_per_atom": 31, "magnetic_order": "none"}, "run_times": {"this_property": ["Our DFT code, r²SCAN single point with Bader charges (10 atoms, 486 k-points): 38 s on 4 vCPUs (AMD EPYC)."]}}